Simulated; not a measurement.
{"formula": "Y3Cu", "space_group": "Cmcm", "property": "Bader charges", "method": {"name": "r²SCAN, with Bader's analysis of the density", "program": "our DFT code", "known_error": "In our tests on over 100 crystals, our DFT code's and VASP's mean charges of an element differed by 0.01 e in the median, and by about 0.3 e at most, in perchlorates, where our DFT code's match a calculation with all the electrons."}, "notes": ["Sites are numbered by element in the order of the structure's list, and are given only where an element's atoms differ by 0.05 e or more.", "A Bader charge is not an oxidation state: in a salt it's usually smaller, and in an alloy it also counts how the atoms share the space.", "Our own script averages the atoms' charges, and gives any maximum of the density on a bond between two like atoms of a non-metal or metalloid to those atoms.", "Electrons between the atoms, as in an electride, count as an atom's unless the density has a maximum there.", "The remaining notes are on the crystal's structure and ground state.", "r²SCAN can give a metal moments that are too large, or that the real one lacks, and can choose the wrong order."], "structure": {"cell": {"a": 3.679, "b": 12.304, "c": 9.798}, "sites": [["Y", "4c", 0, 0.0769, 0.25], ["Y", "8f", 0, 0.3637, 0.0677], ["Cu", "4c", 0, 0.7589, 0.25]], "relaxed_in": "r²SCAN", "starting_structure": "a calculated one from the Alexandria database"}, "values": {"mean_charges_e": {"Y": 0.79, "Cu": -2.36}, "charges_of_unlike_sites_e": {"Y1": 0.83, "Y2": 0.77}, "mean_basin_volumes_Å3": {"Y": 25.8, "Cu": 33.4}}, "ground_state": {"method": "r²SCAN", "program": "our DFT code", "energy_above_hull_meV_per_atom": 32, "magnetic_order": "antiferromagnetic"}, "notes_on_the_results": {"notes": ["The remaining notes are on the crystal's structure and ground state.", "Another structure of this formula, one from Alexandria in space group Pnma, lies 20 meV per atom below the crystal."]}, "run_times": {"this_property": ["Our DFT code, r²SCAN single point with Bader charges (16 atoms, 216 k-points, spin-polarised): 92 s on 16 vCPUs (AMD EPYC)."]}}